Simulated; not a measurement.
{"formula": "HfMn3", "space_group": "P3m1", "property": "altermagnetism and spin splitting", "method": {"name": "r²SCAN", "program": "dft", "known_error": "Its classing of a given order agreed with a second analysis for all 137 antiferromagnets in our tests, so it is as sure as the calculated order and structure."}, "notes": ["The values leave out spin–orbit coupling.", "The remaining notes are on the crystal's structure and ground state.", "r²SCAN can give a metal moments that are too large, or that the real one lacks, and can choose the wrong order.", "r²SCAN's large moments on Mn made several metals' volumes over 5% too large in our tests."], "caution": "The crystal's structure or ground state is in some doubt; see the notes after the results.", "structure": {"cell": {"a": 5.133, "c": 8.184}, "sites": [["Hf", "1a", 0, 0, 0], ["Hf", "1a", 0, 0, 0.3658], ["Hf", "1b", "1/3", "2/3", 0.5103], ["Mn", "1b", "1/3", "2/3", 0.8744], ["Mn", "1c", "2/3", "1/3", 0.436], ["Mn", "1c", "2/3", "1/3", 0.9343], ["Mn", "3d", 0.4955, 0.5045, 0.1866], ["Mn", "3d", 0.8382, 0.1618, 0.6871]], "relaxed_in": "r²SCAN", "starting_structure": "a calculated one, made by putting other elements into a structure from the Materials Project or the Crystallography Open Database and relaxing it with the learned potential PET-OMat"}, "values": {"is_altermagnet": false, "largest_spin_moment_within_a_sphere_μB": 3.97}, "ground_state": {"method": "r²SCAN", "program": "dft", "energy_above_hull_meV_per_atom": 36, "magnetic_order": "antiferromagnetic"}, "notes_on_the_results": {"notes": ["In the calculated order, spins are opposed in 2/3 of the Mn5–Mn5 pairs at 2.49 Å and in 2/3 of the Mn4–Mn4 pairs at 2.50 Å. An element's sites are numbered as they come in the structure. The real crystal's pattern can be another.", "It isn't an altermagnet, since a translation takes one spin's atoms to the other's, which makes the two spins' bands the same at every k-point. None of the orders that were searched is one.", "The remaining notes are on the crystal's structure and ground state.", "In its magnetic order, a distortion strains the crystal by up to 1.2% and shifts atoms by up to 0.07 Å, which is averaged out in the structure that is given."]}}